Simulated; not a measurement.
{"formula": "Li2In2SiS6", "space_group": "Cc", "property": "relaxed structure and formation energy", "method": {"name": "r²SCAN", "program": "dft", "known_error": "On compounds other than oxides and halides in our tests, it missed measured formation enthalpies by 0.06 eV per atom and volumes by 1.6% on average. Its competing phases and elements may have used any of our builds. Put on one zero, their energies agreed within 0.13 meV per atom in nine of ten, but about one magnetic run in fifty ended in another state."}, "notes": ["The hull is built from a list of measured and predicted phases of these elements, in the same method. Most of those were relaxed by a learned potential and then loosely by DFT, which in a few left the potential's cell as it was.", "A label such as Li1 counts that element's sites, in the structure's order.", "Our list of phases has no other structure of this formula, so none was compared.", "The gap in r²SCAN is typically 20 to 30% too narrow, by our tests."], "structure": {"cell": {"a": 12.17, "b": 7.077, "c": 12.15, "beta": 110.04}, "sites": [["Li", "4a", 0, 0.101, 0], ["Li", "4a", 0.2082, 0.2937, 0.6599], ["In", "4a", 0.0218, 0.4022, 0.3093], ["In", "4a", 0.344, 0.0694, 0.0046], ["Si", "4a", 0.2741, 0.2322, 0.2483], ["S", "4a", 0.0159, 0.2545, 0.4916], ["S", "4a", 0.2007, 0.2563, 0.0638], ["S", "4a", 0.2065, 0.0142, 0.7998], ["S", "4a", 0.2259, 0.4768, 0.3226], ["S", "4a", 0.3953, 0.2293, 0.6189], ["S", "4a", 0.4587, 0.2428, 0.3046]], "relaxed_in": "r²SCAN", "before_relaxation": {"source": "a measured one from the Crystallography Open Database", "space_group": "Cc", "cell": {"a": 12.074, "b": 7.022, "c": 12.08, "beta": 110.06}, "sites": [["Li", "4a", 0, 0.0979, 0], ["Li", "4a", 0.2106, 0.3069, 0.6538], ["In", "4a", 0.0235, 0.402, 0.3089], ["In", "4a", 0.3443, 0.0703, 0.0039], ["Si", "4a", 0.2761, 0.2326, 0.2491], ["S", "4a", 0.0171, 0.2553, 0.4912], ["S", "4a", 0.2023, 0.2611, 0.0637], ["S", "4a", 0.2066, 0.0141, 0.7994], ["S", "4a", 0.2287, 0.4776, 0.3252], ["S", "4a", 0.397, 0.2287, 0.6183], ["S", "4a", 0.4616, 0.2431, 0.3035]]}}, "values": {"formation_energy_eV_per_atom": -1.041, "energy_above_hull_meV_per_atom": 0, "cohesive_energy_eV_per_atom": 3.8, "band_gap_eV": 2.65, "gap_is_direct": true, "least_direct_gap_eV": 2.65, "density_g_per_cm3": 3.13, "volume_Å3_per_atom": 22.34, "magnetic_order": "none", "dimensions_of_bonding": 3, "is_polar": true, "nearest_neighbours_Å": {"Si–S": 2.11, "In–S": 2.47, "Li–S": 2.51}, "neighbours": {"Li1 and Li2": "4 S at 2.51 to 2.61 Å [LiS₄, with angles of 88 to 124°]", "In1 and In2": "4 S at 2.47 to 2.52 Å [InS₄ tetrahedron, angles 94 to 119°]", "Si": "4 S (2 at 2.11, 1 at 2.12 and 1 at 2.13 Å) [SiS₄ tetrahedron, angles 105 to 114°]", "S1 and S5": "2 In at 2.47 to 2.49 Å and 2 Li at 2.53 to 2.54 Å", "S2, S3, S4 and S6": "1 Si at 2.11 to 2.13 Å, 1 In at 2.48 to 2.52 Å and 1 Li at 2.51 to 2.61 Å"}, "shortest_distances_of_other_pairs_Å": {"Li–Si": 3.53, "In–Si": 3.54, "In–In": 3.72, "Li–Li": 3.82, "Li–In": 3.83}, "lowest_mixture_of_other_formulas": [{"formula": "LiInS2", "space_group": "Pna2_1", "share_of_atoms": 0.727, "formation_energy_eV_per_atom": -1.134, "structure_is_from": "the Materials Project"}, {"formula": "SiS2", "space_group": "Ibam", "share_of_atoms": 0.273, "formation_energy_eV_per_atom": -0.759, "structure_is_from": "the Materials Project"}], "energy_above_that_mixture_meV_per_atom": -9}, "measured": ["Measured at an unlisted temperature: a = 12.074 Å, b = 7.022 Å, c = 12.080 Å and β = 110.06° (Yin et al., Inorganic Chemistry, 2012; COD 4329223). The relaxed volume is 2.2% larger. In the measured cell, the relaxed fractional coordinates put every atom within 0.12 Å of its measured place.", "The measured optical gap is 3.61 eV, at an unstated temperature, taken here to be of the form with space group Cc (quoted by Zhou et al., Inorganic Chemistry Frontiers, 2022).", "Measured: band gap 3.61 eV.", "Measured: density 3.203 g/cm³ (monoclinic, calculated from X-ray cell).", "Measured: density 3.203 g/cm³ (monoclinic, from X-ray cell).", "Measured: volume 21.87 Å³/atom (296 K, diffraction)."], "notes_on_the_results": {"notes": ["DFT reaches this structure both by itself and after a learned potential has taken the relaxation's first steps. No distortion of lower symmetry was looked for, except any that an order of spins or orbitals brings, so the crystal may be unstable against one.", "Through its 4 S, each Li shares corners with 2 Li (Li–S–Li 98 to 134°), 6 In and 2 Si. Through its 4 S, each In shares corners with 6 Li, 2 In (In–S–In 97 to 99°) and 2 Si. Through its 4 S, Si shares corners with 4 Li and 4 In.", "The formation energy is relative to bcc Li, tetragonal In, diamond Si and orthorhombic S₈.", "The relaxed crystal is itself among the listed phases, one from the Materials Project, and the Materials Project or the COD lists a sample in its space group.", "No moments survive from a start with parallel spins.", "The band gap is direct, at Γ."]}, "run_times": {"relaxation_and_ground_state": ["The learned potential PET-MAD, first guess at the structure, which DFT may not use (22 atoms): 13 s on 4 vCPUs (AMD EPYC).", "r²SCAN single point, 3 runs (22 atoms): from 13 s (24 k-points, spin-polarised) to 16 s (81 k-points) on 16 vCPUs (AMD EPYC), summing to 44 s.", "r²SCAN relaxation, 2 runs (22 atoms, 5 steps): 7 s (15 k-points) and 15 s (24 k-points) on 16 vCPUs (AMD EPYC).", "r²SCAN single point with band energies (22 atoms, 24 k-points, bands at 54 k-points): 19 s on 16 vCPUs (AMD EPYC).", "r²SCAN single point with band energies (22 atoms, 24 k-points, bands at 5 k-points): 19 s on 4 vCPUs (AMD EPYC).", "Together these used 25 vCPU-minutes."]}}